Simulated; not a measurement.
{"formula": "SrPd5Ge3", "space_group": "Cmcm", "property": "electric field gradients and quadrupole couplings", "method": {"name": "r²SCAN", "program": "our DFT code", "known_error": "In our tests on 74 crystals, 83 quadrupole couplings of various elements lay typically 10% from the measured ones, and within 25% four times in five, though small ones can be far off."}, "notes": ["The gradients are for atoms at rest. Vzz is the tensor's principal value of largest size. A coupling is the size of eQVzz/h, for the isotope's tabulated quadrupole moment Q (Stone, IAEA, INDC(NDS)-0833, 2021). A site's number counts its element's sites in the structure's order."], "caution": "Some of these results are doubtful; see the notes after them.", "structure": {"cell": {"a": 3.964, "b": 12.974, "c": 12.843}, "sites": [["Sr", "4c", 0, 0.1557, 0.25], ["Pd", "4a", 0, 0, 0], ["Pd", "8f", 0, 0.2003, 0.5704], ["Pd", "8f", 0, 0.4477, 0.1441], ["Ge", "4c", 0, 0.8871, 0.25], ["Ge", "8f", 0, 0.3821, 0.5399]], "relaxed_in": "r²SCAN", "starting_structure": "a calculated one from the Alexandria database"}, "values": {"sites": {"Sr": {"Vzz_1e21_V_per_m2": 0.96, "asymmetry": 0.65, "isotope": "87Sr", "quadrupole_coupling_size_MHz": 7.1, "highest_NQR_line_MHz": 1.14}, "Pd1": {"Vzz_1e21_V_per_m2": -6.8, "asymmetry": 0.6, "isotope": "105Pd", "quadrupole_coupling_size_MHz": 109, "highest_NQR_line_MHz": 30.7}, "Pd2": {"Vzz_1e21_V_per_m2": -3.87, "asymmetry": 0.01, "isotope": "105Pd", "quadrupole_coupling_size_MHz": 61.7, "highest_NQR_line_MHz": 18.5}, "Pd3": {"Vzz_1e21_V_per_m2": -5.65, "asymmetry": 0.67, "isotope": "105Pd", "quadrupole_coupling_size_MHz": 90.2, "highest_NQR_line_MHz": 25.2}, "Ge1": {"Vzz_1e21_V_per_m2": 5.69, "asymmetry": 0.49, "Vzz_axis": "along b", "isotope": "73Ge", "quadrupole_coupling_size_MHz": 27.0, "highest_NQR_line_MHz": 4.41}, "Ge2": {"Vzz_1e21_V_per_m2": -6.17, "asymmetry": 0.18, "Vzz_axis": "at 17° to its shortest bond (to Pd)", "isotope": "73Ge", "quadrupole_coupling_size_MHz": 29.3, "highest_NQR_line_MHz": 4.87}}}, "ground_state": {"method": "r²SCAN", "program": "our DFT code", "energy_above_hull_meV_per_atom": 27, "magnetic_order": "none"}, "notes_on_the_results": {"notes": ["By Löwdin's projections, Ge1's p orbital along the axis of Vzz holds 0.94 electrons, and the two across it 0.98 each on average; Ge2's p orbital along the axis of Vzz holds 0.99 electrons, and the two across it 0.93 each on average. These counts move charge from anions to cations, so they compare only between sites with like neighbours, and to about 0.03 electron. In our tests an imbalance of under 0.2 electron followed the gradient poorly.", "The gradient at Pd1, Pd2 and Pd3 is what is left of large parts that cancel. In our repeats of gradients over 0.3 × 10²¹ V/m² that passed our other checks, our DFT code's and VASP's sizes differed by over a quarter at 3 of 36 sites of Pd and 12 of 55 of Pt.", "At Sr, Pd1, Pd2 and Pd3, a coarser mesh of k-points may change the gradient by up to a quarter, or by 0.04 × 10²¹ V/m² where it is small.", "The remaining notes are on the crystal's structure and ground state.", "The crystal lies 27 meV per atom above another structure of this formula, one built by analogy with a form of CePd₅Ge₃, in space group Pnma."]}, "run_times": {"this_property": ["Our DFT code, r²SCAN single point with electric field gradients, 2 runs (18 atoms): 22 s (324 k-points) and 31 s (640 k-points) on 16 vCPUs.", "Our DFT code, r²SCAN single point (18 atoms, 324 k-points): 43 s on 16 vCPUs (Intel Xeon).", "Together these used 26 vCPU-minutes."]}}